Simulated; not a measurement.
{"formula": "Na2NiV2O4F6·2H2O", "space_group": "P2_1/c", "property": "refractive index and optical absorption", "method": {"name": "r²SCAN+U by independent particles, moved to HSE06's gap, without excitons, local fields, phonons or spin–orbit coupling", "program": "dft", "known_error": "We have no test on magnets, and in our tests on 54 other crystals with direct gaps over 1.2 eV, it missed the refractive index measured below the gap by 3% on average."}, "notes": ["In a magnet one shift for all transitions is crude, and those within an ion's own shell, which colour many such crystals, are missing.", "The onsets share the error of HSE06's gap. In our tests on 44 magnetic insulators of 3d metals, HSE06 missed the measured gap, mostly an edge of absorption, by 0.7 eV on average, and was usually too wide.", "Coordinates of k are in the reciprocal axes of the conventional cell.", "The remaining notes are on the crystal's structure and ground state.", "In our tests on oxides of divalent Mn or Ni, the gap in r²SCAN with a U was mostly too narrow, by up to 1.8 eV.", "r²SCAN+U can choose the wrong magnetic order, or give one to a crystal that really has none."], "caution": "The crystal's structure or ground state is in some doubt; see the notes after the results.", "values": {"refractive_index_at_long_wavelengths": 1.76, "electronic_permittivity": 3.09, "refractive_index_at_589_nm": 1.8, "refractive_index_at_589_nm_by_polarisation": {"perpendicular to the ab plane": 1.63, "along a": 1.79, "along b": 1.97}, "birefringence_at_long_wavelengths": 0.3, "birefringence_at_589_nm": 0.342, "abbe_number": 24, "onset_of_direct_absorption_at_1_per_μm_eV": 4.22, "onset_above_band_gap_eV": 0.1, "onset_of_direct_absorption_at_10_per_μm_eV": 4.8, "direct_absorption_at_589_nm_per_μm": 0, "efficiency_of_an_ideal_solar_cell_0.5_μm_thick_by_direct_absorption_percent": 0.0}, "structure": {"cell": {"a": 8.148, "b": 5.217, "c": 10.263, "beta": 89.33}, "sites": [["Na", "4e", 0.4525, 0.0414, 0.8366], ["Ni", "2a", 0, 0, 0], ["V", "4e", 0.2875, 0.5314, 0.9905], ["O", "4e", 0.0447, 0.56, 0.6968], ["O", "4e", 0.1384, 0.1718, 0.5098], ["O", "4e", 0.2035, 0.6917, 0.449], ["H", "4e", -0.0072, 0.5944, 0.2579], ["H", "4e", 0.1616, 0.5687, 0.7153], ["F", "4e", 0.3216, 0.6238, 0.163], ["F", "4e", 0.3423, 0.0652, 0.3172], ["F", "4e", 0.4722, 0.2242, 0.5297]], "relaxed_in": "r²SCAN+U (U = 2.4 eV on Ni and 1 eV on V)", "starting_structure": "a calculated one from the Materials Project"}, "ground_state": {"method": "r²SCAN+U", "program": "dft", "energy_above_hull_meV_per_atom": 0, "magnetic_order": "ferromagnetic", "kind_of_order_is_decided_in_this_method": false}, "notes_on_the_results": {"notes": ["Every transition is moved up by 1.23 eV, which makes the least direct gap 4.22 eV, as in HSE06. The band gap in HSE06 is 4.13 eV, and without phonons nothing is absorbed between the two.", "The transition across r²SCAN+U's least direct gap, at a point near k = (0.5, 0.47, 0), is weak: its Kane energy 2|p|²/m is 0.08 eV, as a mean over polarisations. Several states lie at each end, and the Kane energy is summed over those at one end. The first transition at that point whose mean Kane energy is 1 eV or more lies 0.63 eV higher.", "Some polarisation reaches 1 per μm at 4.22 eV, and at 4.77 eV all of them do, a spread of 0.55 eV. The first polarisation lies along b and the last nearly perpendicular to the ab plane, 90° apart.", "Up to 11 eV, the mean ε₂, smoothed by 0.1 eV, has 5 peaks, of which the lowest in energy and the most prominent are 2.8 at 5.2 eV, 3.2 at 5.9 eV, 2.8 at 7.1 eV and 2.8 at 10.3 eV.", "The remaining notes are on the crystal's structure and ground state.", "The magnetic order is undecided, since the lowest states are too close to rank with confidence."]}, "run_times": {"this_property": ["HSE06 single point with band energies (42 atoms, 18 k-points, bands at 7 k-points, spin-polarised): 82 s on 16 vCPUs (AMD EPYC).", "r²SCAN+U single point with independent-particle optics (42 atoms, 96 k-points, 48-point k-mesh for the optics, 280 bands, k·p interpolation between the k-points, spin-polarised): 79 s on 16 vCPUs (AMD EPYC).", "r²SCAN+U single point with independent-particle optics (42 atoms, 96 k-points, 1 k-point for the optics, 90 empty bands, spin-polarised): 2.4 min on 16 vCPUs (AMD EPYC).", "Together these used 81 vCPU-minutes."]}}